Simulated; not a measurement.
{"formula": "EuBi2", "space_group": "Cmcm", "property": "relaxed structure and formation energy", "method": {"name": "r²SCAN+rVV10", "program": "dft", "known_error": "On compounds with a large volume per atom in our tests, it missed measured formation enthalpies by 0.06 eV per atom and volumes by 1.7% on average. Its competing phases and elements may have used one too. Put on one zero, their energies agreed within 0.13 meV per atom in nine of ten, but about one magnetic run in fifty ended in another state."}, "notes": ["A learned potential took the relaxation's first steps, and DFT finished it. No distortion of lower symmetry was looked for, except any that an order of spins or orbitals brings, so the crystal may be unstable against one.", "The values with spin–orbit coupling rest on a further run, with no atom moved and the spins started along c. All the others leave it out.", "The hull is built from a list of measured and predicted phases of these elements, in the same method. Most of those were relaxed by a learned potential and then loosely by DFT, which in a few left the potential's cell as it was.", "Without spin–orbit coupling, which lowers free atoms of Tl, Pb, Bi and Po, the cohesive energy is too high.", "The states at the Fermi level are averaged over about 0.1 eV.", "A label such as Bi1 counts that element's sites, in the structure's order.", "r²SCAN can make the volume of a compound of divalent Eu 5% too small."], "caution": "Some of these results are doubtful; see the notes after them.", "structure": {"cell": {"a": 4.764, "b": 17.229, "c": 4.556}, "sites": [["Eu", "4c", 0, 0.1009, 0.25], ["Bi", "4c", 0, 0.436, 0.25], ["Bi", "4c", 0, 0.7459, 0.25]], "relaxed_in": "r²SCAN+rVV10", "before_relaxation": {"source": "a calculated one from the Materials Project", "space_group": "Cmcm", "cell": {"a": 4.835, "b": 17.403, "c": 4.588}, "sites": [["Eu", "4c", 0, 0.102, 0.25], ["Bi", "4c", 0, 0.4368, 0.25], ["Bi", "4c", 0, 0.7462, 0.25]]}}, "values": {"formation_energy_eV_per_atom": -0.763, "energy_above_hull_meV_per_atom": 0, "cohesive_energy_eV_per_atom": 3.26, "band_gap_eV": 0.0, "states_at_fermi_level_per_eV_per_atom": 0.48, "unenhanced_sommerfeld_coefficient_mJ_per_K2_per_mol_of_atoms": 1.13, "density_g_per_cm3": 10.12, "volume_Å3_per_atom": 31.17, "magnetic_order": "antiferromagnetic", "kind_of_order_is_decided_in_this_method": true, "net_moment_μB_per_formula_unit": 0.0, "formation_energy_with_spin_orbit_eV_per_atom": -0.766, "band_gap_with_spin_orbit_eV": 0.0, "states_at_fermi_level_with_spin_orbit_per_eV_per_atom": 0.54, "dimensions_of_bonding": 3, "is_polar": false, "nearest_neighbours_Å": {"Bi–Bi": 3.17, "Eu–Bi": 3.36}, "neighbours": {"Eu": "10 Bi at 3.36 to 3.71 Å", "Bi1": "2 Bi at 3.17 Å and 6 Eu (4 at 3.36 and 2 at 3.71 Å)", "Bi2": "4 Bi at 3.30 Å and 4 Eu (2 at 3.45 and 2 at 3.49 Å)"}, "lowest_mixture_of_other_formulas": [{"formula": "Eu2Bi3", "space_group": "Pnna", "share_of_atoms": 0.556, "formation_energy_eV_per_atom": -0.856, "structure_is_by_analogy": true}, {"formula": "EuBi3", "space_group": "Pm-3m", "share_of_atoms": 0.444, "formation_energy_eV_per_atom": -0.546, "structure_is_from": "the Materials Project"}], "energy_above_that_mixture_meV_per_atom": -44}, "notes_on_the_results": {"notes": ["The formation energy is relative to distorted bcc Eu (antiferromagnetic in r²SCAN+rVV10) and rhombohedral Bi.", "Another structure of this formula, one from the Materials Project in space group I4_1/amd, lies 8 meV per atom above the crystal.", "The relaxed crystal is itself among the listed phases, one from the Materials Project, and the Materials Project or the COD lists a sample in its space group.", "It has no gap, as the valence and conduction bands overlap, by at least 0.68 eV. r²SCAN puts europium's filled 4f states too high, which often closes a gap. In that functional the crystal's electrons nearly fill whole bands, so the real one may well be a semiconductor.", "r²SCAN+rVV10 can choose the wrong magnetic order in a metal."]}, "run_times": {"relaxation_and_ground_state": ["r²SCAN+rVV10 single point, 4 runs (6 atoms, spin-polarised): from 12 s (48 k-points) to 33 s (280 k-points, light settings) on 4 vCPUs (AMD EPYC), summing to 92 s.", "r²SCAN+rVV10 single point, 9 runs (spin-polarised): from 6 s (12 atoms, 140 k-points, light settings) to 31 s (12 atoms, 288 k-points) on 16 vCPUs (AMD EPYC), summing to 2.1 min.", "r²SCAN+rVV10 relaxation, 4 runs (spin-polarised): from 10 s (6 atoms, 224 k-points, 5 steps) to 39 s (12 atoms, 288 k-points, 4 steps) on 16 vCPUs (AMD EPYC), summing to 86 s.", "r²SCAN+rVV10 single point with band energies (12 atoms, 288 k-points, bands at 198 k-points, spin-polarised): 50 s on 16 vCPUs (AMD EPYC).", "r²SCAN+rVV10 single point with density of states (12 atoms, 48 k-points, 384-point k-mesh for the density of states, spin-polarised): 22 s on 16 vCPUs (AMD EPYC).", "r²SCAN+rVV10+SOC single point with density of states (12 atoms, 48 k-points, 384-point k-mesh for the density of states): 8.6 min on 16 vCPUs (AMD EPYC).", "Together these used 3.6 vCPU-hours."]}}